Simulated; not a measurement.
{"formula": "CuPd2F6", "space_group": "C2/c", "property": "altermagnetism and spin splitting", "method": {"name": "r²SCAN+U+rVV10 (U = 3 eV on Cu)", "program": "dft", "known_error": "Its classing of a given order agreed with a second analysis for all 137 antiferromagnets in our tests, so it is as sure as the calculated order and structure."}, "notes": ["These values belong to the calculated collinear order, which may well not be the real one, and another order would have others.", "The remaining notes are on the crystal's structure and ground state.", "In our tests on five chlorides and bromides, the gap in r²SCAN with a U was up to 1.5 eV too narrow. We have tested no fluoride, whose gap may be several eV too narrow.", "r²SCAN+U+rVV10 can choose the wrong magnetic order, or give one to a crystal that really has none.", "Where Cu is beyond divalent, the gap and the moments can be false: r²SCAN with a U gave both to LaCuO₃, whose films are paramagnetic metals (Wang et al., arXiv:2504.07369, 2025)."], "caution": "The crystal's structure or ground state is in some doubt; see the notes after the results.", "structure": {"cell": {"a": 10.283, "b": 8.503, "c": 5.849, "beta": 109.96}, "sites": [["Cu", "4e", 0, -0.0067, 0.25], ["Pd", "8f", 0.2349, 0.4147, 0.7541], ["F", "8f", 0.1176, 0.4965, 0.9373], ["F", "8f", 0.1244, 0.1621, 0.9341], ["F", "8f", 0.1307, 0.1518, 0.4067]], "relaxed_in": "r²SCAN+U+rVV10 (U = 3 eV on Cu)", "starting_structure": "a calculated one from the Alexandria database"}, "values": {"is_altermagnet": false, "largest_spin_moment_within_a_sphere_μB": 0.72}, "ground_state": {"method": "r²SCAN+U+rVV10", "program": "dft", "energy_above_hull_meV_per_atom": 173, "magnetic_order": "antiferromagnetic", "kind_of_order_is_decided_in_this_method": false}, "notes_on_the_results": {"notes": ["In the calculated order, spins are opposed in all of the Cu–Cu pairs at 2.93 Å. The real crystal's pattern can be another.", "It isn't an altermagnet, since an inversion takes one spin's atoms to the other's, which makes the two spins' bands the same at every k-point. None of the orders that were searched is one.", "The remaining notes are on the crystal's structure and ground state.", "The crystal's relaxation moved far from the starting structure.", "The magnetic order is undecided, since the lowest states are too close to rank with confidence.", "The gap depends on the order: in r²SCAN+U+rVV10 and on the same k-points, another state, with a net moment of 1.0 μB per formula unit, has a gap that is 0.13 eV narrower."]}}